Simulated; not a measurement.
{"formula": "MoFe4Ni", "space_group": "F-43m", "property": "magnetic ground state among collinear orders", "method": {"name": "r²SCAN", "program": "dft", "known_error": "On metals of V to Ni other than oxides and halides in our tests, it told rightly whether a magnet has a net moment or is an antiferromagnet in 82 of 96, made strong magnets' net moments 14% too large on average, and gave moments to 13 of 22 that have no magnetic order. Its competing phases and elements may have used any of our builds. Put on one zero, their energies agreed within 0.13 meV per atom in nine of ten, but about one magnetic run in fifty ended in another state."}, "notes": ["The moments are spins alone, and a site's is that within a sphere whose radius is about 0.4 of its atom's shortest bond.", "Moments that are too large can reverse the polarisation's sign, as they do in iron.", "r²SCAN puts the magnetic metals Cr, Fe and Co too low in energy beside many of their compounds, so one that has been made can seem unstable, most of all where that element is among its competing phases.", "In our tests r²SCAN made most magnetic metals' net moments too large, a few by over half. A weak moment can be several times too large, and even a large one may not be real."], "caution": "Some of these results are doubtful; see the notes after them.", "values": {"magnetic_order": "ferrimagnetic", "kind_of_order_is_decided_in_this_method": true, "net_moment_μB_per_formula_unit": 7.83, "magnetisation_T": 1.26, "site_moments_μB": {"Mo": -1.27, "Fe": 2.31, "Ni": 0.48}, "spin_polarisation_at_fermi_level_percent": -34, "list_of_orders": [{"order": "the ground state's order (spins opposed in none of the Fe–Fe pairs at 2.34 Å and all of the Fe–Mo pairs at 2.74 Å)", "energy_meV_per_magnetic_atom": 0}, {"order": "spins opposed in 1/4 of the Fe–Fe pairs at 2.34 Å and 3/4 of the Fe–Mo pairs at 2.74 Å (0.6 μB on Mo)", "energy_meV_per_magnetic_atom": 101}, {"order": "spins opposed in 1/3 of the Fe–Fe pairs at 2.34 Å (no moment on Mo)", "energy_meV_per_magnetic_atom": 146}]}, "structure": {"cell": {"a": 6.616}, "sites": [["Mo", "4a", 0, 0, 0], ["Fe", "16e", 0.625, 0.625, 0.625], ["Ni", "4c", 0.25, 0.25, 0.25]], "relaxed_in": "r²SCAN", "starting_structure": "a calculated one from the Alexandria database"}, "ground_state": {"method": "r²SCAN", "program": "dft", "energy_above_hull_meV_per_atom": 235}, "notes_on_the_results": {"notes": ["By their coarse meshes of k-points, the list's energies can be several meV off.", "The polarisation is averaged over about 0.1 eV, and is negative since it favours the minority spin.", "Spins are parallel out to 2.34 Å, and opposed in all of the Fe–Mo pairs at 2.74 Å.", "This is the lowest state found from 17 collinear starts. The list's distances and energies, per Mo or Fe atom, are from rougher runs with fewer k-points, on the structure relaxed from parallel spins. Some spins of a parallel start turned over by themselves, so there is no relaxed parallel state to compare with. The list leaves out further states, from +181 up."]}}